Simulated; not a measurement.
{"formula": "SbBr3", "space_group": "Pnma", "property": "electric field gradients and quadrupole couplings", "method": {"name": "r²SCAN+rVV10", "program": "dft", "known_error": "In our tests on 74 crystals, 83 quadrupole couplings of various elements lay typically 10% from the measured ones, and within 25% four times in five, though small ones can be far off."}, "notes": ["The gradients are for atoms at rest. Vzz is the tensor's principal value of largest size. A coupling is the size of eQVzz/h, for the isotope's tabulated quadrupole moment Q (Stone, IAEA, INDC(NDS)-0833, 2021). A site's number counts its element's sites in the structure's order.", "Spin–orbit coupling is left out, which can move the gradients at and beside Sb. In our tests it moved some heavy elements' by next to nothing, and Bi's in Bi₂Se₃ by over half.", "The remaining notes are on the crystal's structure and ground state.", "A real form can lie above another if it is made at high pressure or temperature. DFT can also misrank two forms, as r²SCAN puts rutile above anatase, and hcp Co above bcc.", "In a crystal of molecules, the gap in r²SCAN+rVV10 was typically 35 to 45% narrower than by G₀W₀ in our tests.", "With spin–orbit coupling a gap in r²SCAN+rVV10 is usually too narrow, so it needn't be nearer the real one than the gap without."], "values": {"sites": {"Sb": {"Vzz_1e21_V_per_m2": -20.5, "asymmetry": 0.21, "isotope": "121Sb", "quadrupole_coupling_size_MHz": 269, "highest_NQR_line_MHz": 80.0}, "Br1": {"Vzz_1e21_V_per_m2": 46.1, "asymmetry": 0.06, "Vzz_axis": "towards a neighbouring Sb", "isotope": "79Br", "quadrupole_coupling_size_MHz": 344, "highest_NQR_line_MHz": 172}, "Br2": {"Vzz_1e21_V_per_m2": 43.2, "asymmetry": 0.19, "Vzz_axis": "towards a neighbouring Sb", "isotope": "79Br", "quadrupole_coupling_size_MHz": 322, "highest_NQR_line_MHz": 162}}}, "structure": {"cell": {"a": 8.123, "b": 9.77, "c": 6.698}, "sites": [["Sb", "4c", 0.0147, 0.25, 0.023], ["Br", "4c", 0.4328, 0.25, 0.8423], ["Br", "8d", 0.185, 0.5645, 0.8588]], "relaxed_in": "r²SCAN+rVV10", "starting_structure": "a measured one from the Crystallography Open Database"}, "ground_state": {"method": "r²SCAN+rVV10", "program": "dft", "energy_above_hull_meV_per_atom": 6, "magnetic_order": "none"}, "notes_on_the_results": {"notes": ["By Löwdin's projections, Br1's p orbital along the axis of Vzz holds 1.47 electrons, and the two across it 1.92 each on average; Br2's p orbital along the axis of Vzz holds 1.48 electrons, and the two across it 1.91 each on average. These counts move charge from anions to cations, so they compare only between sites with like neighbours, and to about 0.03 electron. In our tests such counts followed large changes of a gradient, but not always those of about 10%.", "The remaining notes are on the crystal's structure and ground state.", "The crystal lies 6 meV per atom above another structure of this formula, one from our own calculations in space group P2_1/c."]}, "run_times": {"this_property": ["r²SCAN+rVV10 single point with electric field gradients (16 atoms, 72 k-points): 9 s on 16 vCPUs (AMD EPYC).", "r²SCAN+rVV10 single point (16 atoms, 72 k-points): 14 s on 16 vCPUs (AMD EPYC).", "Together these used 6.1 vCPU-minutes."]}}